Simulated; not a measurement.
{"formula": "ZrS2", "space_group": "P-3m1", "property": "point defect", "of": {"defect": "Al on Zr's site"}, "method": {"name": "DD-RSH-CAM supercell at one k-point, with the atoms relaxed from where r²SCAN+rVV10 left them after a search in PBEsol, and corrected for its size", "program": "VASP 6.6.1, with our DFT code for the band gap and the permittivities, and pydefect 0.10.1 for the correction", "known_error": "Four deep acceptors' levels were 0.4 to 1.2 eV deeper than measured; those tests had no relaxation in the hybrid."}, "notes": ["Charges from +1 to −1 were calculated, in a supercell of 54 atoms whose images lie 11.0 Å apart. There, at one mean-value k-point, away from Γ, VASP relaxed nine defect structures with PBEsol, and then, with r²SCAN+rVV10, the best at each charge that the defect held. A relaxation stops, often at its first step in the second functional, once it is predicted to gain under 4 meV more in the first or 8 meV in the second, and that gain is counted. One that runs out of steps may have up to 50 meV left. The size correction (after Kumagai and Oba) uses a static permittivity of 6 to 43 by axis.", "This Al has no valence electron left to give once the defect's charge is −1, so at +1 the further holes are on the host's atoms, some of which may have formed a new bond. Only the nearest neighbours are listed, so longer bonds may be left out.", "The remaining notes are on the crystal's structure and ground state.", "The gap in r²SCAN+rVV10 is typically 20 to 30% too narrow, by our tests."], "caution": "Some of these results are doubtful; see the notes after them.", "values": {"host_band_gap_eV": 1.9, "stable_charges": [1, -1], "transition_levels": [{"charges": "+1/-1", "above_valence_band_eV": 0.49, "below_conduction_band_eV": 1.4}]}, "structure": {"cell": {"a": 3.674, "c": 5.862}, "sites": [["Zr", "1a", 0, 0, 0], ["S", "2d", "1/3", "2/3", 0.2461]], "relaxed_in": "r²SCAN+rVV10", "starting_structure": "a calculated one from the Materials Project"}, "ground_state": {"method": "r²SCAN+rVV10", "program": "our DFT code", "energy_above_hull_meV_per_atom": 0, "magnetic_order": "none"}, "notes_on_the_results": {"notes": ["VASP then relaxed the perfect cell and three of the defect's structures in DD-RSH-CAM, on the same lattice but without dispersion forces. The perfect cell's atoms moved by up to 0.02 Å, which gained 0.08 eV, and the defect's structures were given the same moves beforehand. The valence-band top is the perfect cell's highest level, moved by r²SCAN's step from its k-point to the true top. The gap of 1.90 eV is DD-RSH-CAM's by our DFT code on r²SCAN's structure, plus the 0.05 eV by which relaxing widened it at the cell's k-point. DD-RSH-CAM's share of exact exchange falls from 100% at short range to 12% at long range, which is the inverse of the crystal's electronic permittivity, and is half way between at 0.4 Å. Where a band edge is made of d levels whose shell isn't full, DD-RSH-CAM's gap can be far too wide: by 1 to 3 eV in the monoxides from MnO to NiO (Liu et al., 2020, J. Phys.: Condens. Matter 32, 015502). In our tests it is 0.7 eV too wide in TiO₂, whose shell is empty, and in LiCoO₂, whose cobalt has no moment, it is 6.5 eV where HSE06 gives 4.2.", "With r²SCAN+rVV10, VASP also ran the states that are stable or nearly so in a larger supercell, of 108 atoms whose images lie 14.0 Å apart, but at a charge of 0, a carrier that was held in the first cell didn't stay localised there. So they all keep the first cell's energies, of which that state's is less sure than usual.", "As the Fermi level rises through the gap, the defect's charge goes from +1 to −1. (+1/−1) lies 0.49 eV above the valence-band top and 1.40 eV below the conduction-band bottom. It takes more than one electron at once (negative U), and there the charge 0 lies 0.22 eV higher.", "Counting from the valence-band top, the study from r²SCAN+rVV10's energies, in HSE06's gap of 1.7 eV, has (+1/−1) at 0.23 eV. That puts (+1/−1) 1.45 eV below HSE06's conduction-band bottom.", "At a charge of −1, it has 6 S at 2.45 Å, where Zr had 6 S at 2.55 Å. At a charge of +1, it has 6 S at 2.28 to 2.50 Å, where Zr had 6 S at 2.55 Å, and lies 0.5 Å off the site, and 2 S atoms have moved 0.7 Å towards the defect's site.", "The defect's own relaxation in DD-RSH-CAM gained 0.01 eV at +1, 0.02 eV at 0 and 0.01 eV at −1.", "The following capture's numbers are only for information, and aren't settled, since one of its two states isn't counted as stable. At a charge of 0 the defect can capture an electron from the conduction-band bottom, which frees 1.62 eV. The atoms then move, by 4.0 amu^½ Å in mass-weighted distance, and give 0.92 eV to phonons, so the emission peaks at 0.70 eV. Of that relaxation, 0.19 eV is the correction for the cell's size, mostly for the ions' polarisation beyond it. The motion and its forces are only those within the cell. By the forces that set off that motion, the phonons' mean energy is 30 meV, and so the Huang–Rhys factor is 31. That makes the band 0.39 eV wide at half its height in the cold, and 0.54 eV at 300 K. The two states' parabolas cross 0.13 eV up, which is the classical barrier to capture without light. Any error in DD-RSH-CAM's gap passes into these energies. This capture is at the level (0/−1), 0.27 eV above the valence-band top and 1.62 eV below the conduction-band bottom. That isn't among the levels above, since the state at a charge of 0 misses being stable by 0.22 eV where it comes nearest. In that state, with one unpaired electron and 78% of the atoms' spin on two S, it has 6 S at 2.37 to 2.47 Å, where Zr had 6 S at 2.55 Å."]}, "run_times": {"this_property": ["Our DFT code, r²SCAN DFPT permittivity and Born charges with their ground state (3 atoms, 288 k-points, 288-point k-mesh for the density and further k-points of its own for the field's response): 11 s on 4 vCPUs (AMD EPYC).", "Our DFT code, RPA@r²SCAN dielectric matrix at one q-point with its ground state (3 atoms, 9 k-points, 615 empty bands, 150 eV screening cutoff): 2 s on 4 vCPUs (AMD EPYC).", "Our DFT code, DD-RSH-CAM single point (3 atoms, 288 k-points): 11 s on 16 vCPUs (AMD EPYC).", "Our DFT code, DD-RSH-CAM's screened stand-in single point with band energies (3 atoms, 288 k-points, bands at 3 k-points): 20 s on 16 vCPUs (AMD EPYC).", "Our DFT code, r²SCAN single point, 2 runs (3 atoms): 5 s (144 k-points) and 6 s (700 k-points) on 4 vCPUs (AMD EPYC).", "Our DFT code, r²SCAN single point with band energies, 3 runs (3 atoms): from 3 s (144 k-points, bands at 41 k-points) to 6 s (144 k-points, bands at 127 k-points) on 4 vCPUs (AMD EPYC), summing to 13 s.", "Our DFT code, HSE06 single point with band energies (3 atoms, 288 k-points, bands at 3 k-points): 21 s on 16 vCPUs (AMD EPYC).", "Our DFT code, r²SCAN DFPT Γ-point phonons, permittivity and Born charges with their ground state (3 atoms, 288 k-points, 288-point k-mesh for the density and further k-points of its own for the field's response): 17 s on 4 vCPUs (AMD EPYC).", "pydefect, finite-size charge corrections, 19 runs: 2 to 7 s each on 4 vCPUs, summing to 53 s.", "Its runs, timed or not, include those on the perfect crystal, and the semilocal search for the defect's structures."]}}